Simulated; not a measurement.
{"formula": "InGa3", "space_group": "Cmcm", "property": "plasma frequency and Fermi velocity", "method": {"name": "r²SCAN", "program": "The DFT code and BoltzTraP2 26.3.1", "known_error": "In our tests on 28 metals, its plasma frequencies missed the measured ones by 13% in the median and were mostly too high, most of all in the magnets Fe and FeSn, at 1.7 and 2.6 times the measured."}, "notes": ["BoltzTraP2 interpolated the bands from 1467 irreducible k-points. The sums over the Fermi surface are at 300 K, without spin–orbit coupling. The plasma frequency is Drude's, unscreened. All electrons are taken to have one mean free path λ, which isn't calculated. Correlations that make electrons heavier are left out."], "values": {"plasma_frequency_eV": 6.92, "rms_fermi_velocity_1e5_m_per_s": 10.7, "resistivity_times_mean_free_path_1e-16_ohm_m2": 11.7, "lowest_plasma_frequency_eV": 6.56, "highest_plasma_frequency_eV": 7.17, "resistivity_times_mean_free_path_along_best_axis_1e-16_ohm_m2": 10.9, "resistivity_times_mean_free_path_along_worst_axis_1e-16_ohm_m2": 12.9}, "structure": {"cell": {"a": 4.443, "b": 11.144, "c": 6.585}, "sites": [["In", "4c", 0, 0.0592, 0.25], ["Ga", "4c", 0, 0.7799, 0.25], ["Ga", "8f", 0, 0.3803, 0.0463]], "relaxed_in": "r²SCAN", "starting_structure": "a calculated one from the Alexandria database"}, "ground_state": {"method": "r²SCAN", "program": "dft", "energy_above_hull_meV_per_atom": 75, "magnetic_order": "none"}, "notes_on_the_results": {"notes": ["The plasma frequency is 7.17 eV along c, 7.01 along a and 6.56 along b, with a root mean square of 6.92. On their own k-mesh, these sums have 0.33 states per eV and atom at the Fermi level.", "The resistivity times λ is 10.9 × 10⁻¹⁶ Ω m² along c, 11.6 along a and 12.9 along b, with a harmonic mean of 11.7."]}, "run_times": {"this_property": ["r²SCAN single point with band energies (8 atoms, 300 k-points, bands at 102 k-points): 19 s on 4 vCPUs (AMD EPYC).", "r²SCAN single point with band energies, 6 runs (8 atoms, 300 k-points): from 9 s (bands at 320 k-points) to 23 s (bands at 1,467 k-points) on 16 vCPUs (AMD EPYC), summing to 85 s.", "BoltzTraP2, band interpolation and Boltzmann transport, 4 runs (8 atoms): from 11 s (8 bands, 228 irreducible k-points) to 25 s (8 bands, 1,467 irreducible k-points) on 4 vCPUs (AMD EPYC), summing to 64 s.", "Together these used 28 vCPU-minutes."]}}